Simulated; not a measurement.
{"formula": "Y2RuZn4", "space_group": "P4/nmm", "property": "optical response and colour of a metal", "method": {"name": "r²SCAN", "program": "dft", "known_error": "In our tests on 21 metals, its reflectance near 633 nm missed the measured one by 4 percentage points in the median, but by 19 to 28 in copper, TiN and AuAl₂, and in an earlier test by 38 in VN."}, "notes": ["The spectrum is that of independent particles, without local fields or spin–orbit coupling. The free electrons' damping isn't calculated, but taken as 0.1 eV. The transitions between bands are smeared by 0.1 eV, and their lifetimes, which would smooth peaks and dips, are left out.", "A reflectance is a flat surface's at normal incidence, and the colour is that of its mirror reflection in daylight. They and ε are means over polarisations. The film is free-standing and has that mean ε, and the sunlight is AM1.5G. The sphere is far smaller than the wavelength, and a value for a range is a mean over photon energy. The dip is the lowest clear local minimum from 390 to 750 nm, and its place is only rough.", "The lowest plasmon is taken as the first energy at which ε₁ rises through zero with an ε₂ under 2, or under 5 if that zero is sharp. The strongest peak of energy loss can lie far higher. Over 8 eV ε₁ often grazes zero, so the plasmon can be many eV wide, and another zero could have counted. Its energy hasn't been tested against measurement."], "structure": {"origin_choice": 2, "cell": {"a": 6.907, "c": 5.285}, "sites": [["Y", "2a", 0.75, 0.25, 0], ["Y", "2c", 0.25, 0.25, 0.2298], ["Ru", "2b", 0.75, 0.25, 0.5], ["Zn", "8j", 0.0636, 0.0636, 0.7051]], "relaxed_in": "r²SCAN", "starting_structure": "a calculated one, made by putting other elements into a structure from the Materials Project or the Crystallography Open Database and relaxing it with the learned potential PET-OMat"}, "values": {"unscreened_plasma_energy_of_free_electrons_eV": 1.93, "polarisation_of_plasmon_and_onset": "none, as they are those of the mean ε", "lowest_plasmon_eV": 13.98, "interband_onset_eV": null, "reflectance_percent": {"450 nm": 56, "550 nm": 53, "633 nm": 59, "650 nm": 58}, "permittivity_at_633_nm": {"ε1": 2.4, "ε2": 31}, "dip_in_reflectance": {"wavelength_nm": 530, "reflectance_percent": 51}, "interband_ε2": {"0.5 eV": 15, "0.75 eV": 23, "1 eV": 40, "1.25 eV": 30, "1.5 eV": 27, "2 eV": 29, "3 eV": 17, "5 eV": 5.4}, "colour_CIELAB": {"L*": 79, "a*": 4, "b*": -1, "C*": 4}, "sunlight_absorbed_by_an_opaque_piece_percent": 44, "daylight_through_a_10_nm_film_percent": 19, "width_of_hyperbolic_range_eV": 0.0, "absorption_of_a_small_sphere_in_water_um2_per_um3": {"400 to 700 nm": 13, "700 to 1350 nm": 3.6}, "mean_interband_ε2_from_800_to_2500_nm": 29}, "ground_state": {"method": "r²SCAN", "program": "dft", "energy_above_hull_meV_per_atom": 0, "magnetic_order": "none"}, "notes_on_the_results": {"notes": ["The mean ε₁ first rises through zero at 0.27 eV, but with an ε₂ of 29 that is too damped to count as a plasmon. The lowest zero that is sharp, or has little loss, is the plasmon at 13.98 eV.", "Up to 8 eV, the mean ε₂ of the transitions between bands has local peaks of 40 at 1.0 eV, 32 at 1.8 eV and 6.5 at 6.1 eV. It is already over 1 at 0.3 eV, the lowest energy that is looked at, so no onset is given. A clear window, in which it stays under 1 just above the plasmon, is looked for only where the plasmon lies under 5 eV.", "At 633 nm, depending on the polarisation, it reflects 57% across c and 64% along c, a contrast of 7 points.", "The absorption of a small sphere of it in water has no strong, clear peak between 0.5 and 5 eV, but rises to 85 μm² per μm³ by 5 eV. The sphere's plasmon needs ε₁ near −3.5 and a small ε₂.", "From 2.49 eV to 2.78 eV, ε₁ is negative for one polarisation and positive for another, and that is the widest of several such stretches. But to count as hyperbolic it has to be larger in size than ε₂ in both, and no such range is 0.05 eV wide. Within that stretch it comes nearest at 2.64 eV, where ε is −2.0 + 18i across c and 3.0 + 29i along c."]}, "run_times": {"this_property": ["r²SCAN single point with independent-particle optics (14 atoms, 250 k-points, 192 bands, k·p interpolation between the k-points): 2.7 min on 4 vCPUs (AMD EPYC)."]}}